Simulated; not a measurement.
{"formula": "PtIrO4", "space_group": "Cmmm", "property": "electric field gradients and quadrupole couplings", "method": {"name": "r²SCAN", "program": "dft", "known_error": "These runs use the DFT code's usual PAW data, as the ground state did."}, "notes": ["The gradients are for atoms at rest. Vzz is the tensor's principal value of largest size. A coupling is the size of eQVzz/h, for the isotope's tabulated quadrupole moment Q (Stone, IAEA, INDC(NDS)-0833, 2021). A site's number counts its element's sites in the structure's order.", "Spin–orbit coupling is left out, which can move the gradients at and beside Pt and Ir. In our tests it moved some heavy elements' by next to nothing, and Bi's in Bi₂Se₃ by over half.", "The gradients are those of the magnetic state, whose order, uneven filling of the orbitals or slight distortion can give a site a gradient or an asymmetry that the structure's symmetry forbids. Where it makes a site's atoms differ, the largest is given. An NQR line leaves out the hyperfine field of that order, which would split it.", "The gradient at Ir depends on how its open d shell is filled, which spin–orbit coupling, left out here, can change. In our tests on four salts of Fe with nearly degenerate d orbitals, the splittings were mostly 1.6 to 3 times too large.", "The remaining notes are on the crystal's structure and ground state.", "Without a U, r²SCAN can turn an insulating oxide or halide with moments into a metal.", "The magnetic orders were compared without spin–orbit coupling, which is strong on Ir, and can change which is lowest.", "r²SCAN can give a metal moments that are too large, or that the real one lacks, and can choose the wrong order."], "caution": "Some of these results are doubtful; see the notes after them.", "values": {"sites": {"Pt": {"Vzz_1e21_V_per_m2": null}, "Ir": {"Vzz_1e21_V_per_m2": 16.7, "asymmetry": 0.76, "Vzz_axis": "along b", "isotope": "191Ir", "quadrupole_coupling_size_MHz": 330, "highest_NQR_line_MHz": 180}, "O1": {"Vzz_1e21_V_per_m2": -15.7, "asymmetry": 0.1, "isotope": "17O", "quadrupole_coupling_size_MHz": 9.72, "highest_NQR_line_MHz": 2.91}, "O2": {"Vzz_1e21_V_per_m2": -14.2, "asymmetry": 0.31, "isotope": "17O", "quadrupole_coupling_size_MHz": 8.77, "highest_NQR_line_MHz": 2.58}}}, "structure": {"cell": {"a": 6.379, "b": 6.394, "c": 3.179}, "sites": [["Pt", "2a", 0, 0, 0], ["Ir", "2c", 0.5, 0, 0.5], ["O", "4h", 0.1942, 0, 0.5], ["O", "4i", 0, 0.3106, 0]], "relaxed_in": "r²SCAN", "starting_structure": "a calculated one, made by putting other elements into a structure from the Materials Project or the Crystallography Open Database and relaxing it with the learned potential PET-OMat"}, "ground_state": {"method": "r²SCAN", "program": "dft", "energy_above_hull_meV_per_atom": 29, "magnetic_order": "antiferromagnetic", "kind_of_order_is_decided_in_this_method": false}, "notes_on_the_results": {"notes": ["In 10²¹ V/m², Vzz comes out as −11.7 (asymmetry 0.67) at Pt. That isn't given as a value, since it's what is left of large parts that cancel, on which our codes have disagreed.", "By Löwdin's projections in the DFT code, Ir's d orbitals hold 6.98 electrons, and dxy + dx²−y² − (dxz + dyz)/2 − dz² is −0.12, with z along the axis of Vzz. These counts move charge from anions to cations, so they compare only between sites with like neighbours, and to about 0.03 electron. A positive imbalance makes Vzz more positive, but uneven p orbitals, which aren't counted, often outweigh it.", "The gradient at Ir is less sure than the known error says.", "At O1 and O2, a coarser mesh of k-points may change the gradient by up to a quarter, or by 0.04 × 10²¹ V/m² where it is small.", "The remaining notes are on the crystal's structure and ground state.", "The magnetic order is undecided, since the lowest states are too close to rank with confidence."]}, "run_times": {"this_property": ["r²SCAN single point with electric field gradients (12 atoms, 1,372 k-points, spin-polarised): 38 s on 16 vCPUs (Intel Xeon).", "r²SCAN single point with electric field gradients on a coarser k-mesh as a check (12 atoms, 640 k-points, spin-polarised): 60 s on 4 vCPUs (Intel Xeon).", "r²SCAN single point (12 atoms, 720 k-points, spin-polarised): 17 s on 16 vCPUs (AMD EPYC).", "Together these used 19 vCPU-minutes."]}}